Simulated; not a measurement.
{"material": "amorphous Y₀.₇Lu₀.₃O₁.₅ on GaN", "family": "amorphous insulators on GaN and silicon carbide", "design": {"channel": "GaN", "host": "Y", "guest": "Lu", "share": 0.3, "nitrogen": 0}, "what": "band alignment of amorphous Y₀.₇Lu₀.₃O₁.₅ on GaN(0001)", "method": "The line-up is the mean of 10 stacks in r²SCAN, and the insulator's edges are the median of 6 vibrating cells in dielectric-dependent PBE0. All were quenched with the learned potential PET-MAD. The channel's edges are HSE06's, with spin–orbit coupling. The code is our DFT code, but for the channel's lattice and spin–orbit shift and the permittivity, which are VASP's. The interfaces are abrupt, with no interlayer. A stack has a gap if r²SCAN gives it over 0.3 eV at its one k-point. The others are averaged in, and the barriers are unsound if they are the majority. The optical permittivity is from r²SCAN in VASP.", "check_against_measurements": {"summary": "Barriers for holes were compared with 18 photoemission values from three groups, mostly of simple oxides on GaN. A change of insulator within one group's values was 0.63 eV off, against 1.03 eV for predicting no change, but among the metal oxides alone it was hardly better than predicting no change. Barriers for electrons failed the same check (1.6 eV off, no better than no change), and oxynitrides, the interface's own dipole and the other properties are unchecked.", "properties": {"barrier for holes": {"bar": "missed, with an error in a change of 0.63 eV, where 0.5 was allowed and predicting no change gives 1.03", "least_change_taken_as_resolved": "0.65 eV"}}, "failed": {"barrier for electrons": "an error in a change of 1.63 eV, against a bar of 0.50 and 1.60 for predicting no change"}}, "known_limit": "Against 12 measured cases on GaN and SiC, ten of this method's conduction edges were within about 0.8 eV, as often high as low. MgO's was about 3 eV too low, and that of an oxide of Al and Ti 1.5 eV too high. So a change in the barrier for electrons between insulators was no better than predicting none.", "caveats": ["By our own rule, a cell is partly crystallised if its cations' strongest Bragg peak is over half a perfect crystal's. Glassy ones have 0.15 to 0.4 of it, and some lie between.", "The hybrid's gaps of these glasses can miss those of real films by about 2 eV either way. Silica's is 9.9 eV against a measured 8.9 (Afanas'ev and Stesmans, 2000), and MgO's barriers on GaN are 2.3 eV for holes and 0.1 for electrons, against a measured 1.2 and 2.8 (Supardan and colleagues, 2019)."], "percent_of_stacks_with_a_gap": 100.0, "channel_gap_ev": 3.154, "values": {"electron_barrier_ev": 1.356, "hole_barrier_ev": 1.1, "insulator_gap_ev": 5.61, "density_g_cm3": 6.23, "optical_permittivity": 3.75}, "standard_errors_of_sampling": {"electron_barrier_ev": 0.165, "hole_barrier_ev": 0.147, "insulator_gap_ev": 0.091, "density_g_cm3": 0.042, "optical_permittivity": 0.018}, "partly_crystallised_but_counted_with_the_rest": {"stacks": "4 of 10", "cells_of_the_glass": "1 of 6"}, "definitions": "The barrier for holes is the channel's valence edge less the insulator's, and that for electrons is the insulator's conduction edge less the channel's. By our own rule, the glass's valence edge passes over one filled level for every 20 anions, which in oxides usually puts it 0.2 to 0.7 eV under the highest, and with nitrogen can put it further. Its conduction edge passes over up to as many empty levels that are spread over fewer than ten atoms.", "run_times": ["r²SCAN and HSE06 on the channel's crystal in our DFT code (4 atoms): 11 s on 16 vCPUs (Intel Xeon).", "melt, quench and vibrations of the glass with PET-MAD, 6 runs (100 atoms): 2,260 to 3,544 s each on 4 vCPUs (AMD EPYC).", "r²SCAN relaxation of the glass in our DFT code, 6 runs (100 atoms): 144 to 1,182 s each on 16 vCPUs (AMD EPYC, Intel Xeon).", "levels of the glass in our DFT code, once with HSE06 and twice with dielectric-dependent PBE0, 6 runs (100 atoms): 409 to 919 s each on 16 vCPUs (AMD EPYC, Intel Xeon).", "melt and quench of the insulator on the channel with PET-MAD, 10 runs (277 atoms): 638 to 1,367 s each on 16 vCPUs (AMD EPYC, Intel Xeon).", "r²SCAN relaxation of the stack in our DFT code, 10 runs (367 atoms): 310 to 1,149 s each on 16 vCPUs (AMD EPYC, Intel Xeon)."]}